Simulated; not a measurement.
{"formula": "Li5AlSi2O8", "space_group": "C2", "property": "effective masses", "method": {"name": "r²SCAN without spin–orbit coupling or phonons, as the bare bands' conductivity masses, averaged over each edge's carriers at 300 K", "program": "The DFT code and BoltzTraP2 26.3.1", "known_error": "We have no test on bands as narrow as its holes', whose masses depend strongly on the functional, and whose real carriers often hop as small polarons, while in our tests the electrons' masses of 12 semiconductors were 8% off HSE06's."}, "notes": ["A carrier's mass is the harmonic mean over directions.", "The distance to the next band is the least at one k-point, among the states within 0.1 eV of the edge.", "Values are capped at 50 mₑ. A heavier mass is only rough, and the interpolation's noise can make it far too light.", "Coordinates of k are in the reciprocal axes of the conventional cell.", "The remaining notes are on the crystal's structure and ground state.", "The gap in r²SCAN is typically 20 to 30% too narrow, by our tests."], "structure": {"cell": {"a": 7.199, "b": 7.23, "c": 6.228, "beta": 90.14}, "sites": [["Li", "2a", 0, 0, 0], ["Li", "2a", 0, 0.3551, 0], ["Li", "2b", 0, 0.3668, 0.5], ["Li", "4c", 0.1917, 0.6501, 0.761], ["Al", "2b", 0, 0.9964, 0.5], ["Si", "4c", 0.1757, 0.6673, 0.2468], ["O", "4c", 0.0273, 0.5021, 0.2517], ["O", "4c", 0.0492, 0.8607, 0.2744], ["O", "4c", 0.1862, 0.153, 0.5376], ["O", "4c", 0.2003, 0.1762, 0.9657]], "relaxed_in": "r²SCAN", "starting_structure": "a calculated one from the Materials Project"}, "values": {"electron_mass_mₑ": 0.56, "electron_masses_by_direction_mₑ": {"along b": 0.53, "at 15° from [101]": 0.56, "at 24° from [10−1]": 0.59}, "electron_density_of_states_mass_mₑ": 0.55, "effective_density_of_conduction_states_at_300_K_per_cm3": 1e+19, "conduction_bottom_at": "Γ", "distance_to_the_next_conduction_band_eV": 3.13, "hole_mass_mₑ": 5.8, "hole_masses_by_direction_mₑ": {"at 19° from [10−1]": 3.9, "along b": 4.1, "at 11° from [101]": "over 50"}, "hole_density_of_states_mass_mₑ": 7.7, "effective_density_of_valence_states_at_300_K_per_cm3": 5.4e+20, "valence_top_at": "zone-boundary point k = (0, 1, 0.5)", "distance_to_the_next_valence_band_eV": 0.15}, "ground_state": {"method": "r²SCAN", "program": "dft", "energy_above_hull_meV_per_atom": 17, "magnetic_order": "none"}, "notes_on_the_results": {"notes": ["Holes, whose edge lies at the zone-boundary point k = (0, 1, 0.5): 3.89 mₑ at 19° from [10−1], 4.07 along b and 57 at 11° from [101], with a harmonic mean of 5.77. Their density-of-states mass, with all bands and valleys, is 7.70 mₑ. At the edge's own wavevector, the next band lies 0.39 eV lower. Among the states within 0.1 eV of the edge, that vertical distance falls to about 0.15 eV."]}, "run_times": {"this_property": ["r²SCAN single point with band energies, 5 runs (16 atoms, 64 k-points): from 4 s (bands at 93 k-points) to 30 s (bands at 294 k-points) on 16 vCPUs, summing to 75 s.", "BoltzTraP2, band interpolation and Boltzmann transport (16 atoms, 5 bands, 501 irreducible k-points): 6 s on 4 vCPUs (AMD EPYC).", "Together these used 20 vCPU-minutes."]}}